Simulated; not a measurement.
{"formula": "YMgZn2", "space_group": "Fm-3m", "property": "plasma frequency and Fermi velocity", "method": {"name": "r²SCAN", "program": "The DFT code and BoltzTraP2 26.3.1", "known_error": "In our tests on 28 metals, its plasma frequencies missed the measured ones by 13% in the median and were mostly too high, most of all in the magnets Fe and FeSn, at 1.7 and 2.6 times the measured."}, "notes": ["BoltzTraP2 interpolated the bands from 220 irreducible k-points. The sums over the Fermi surface are at 300 K, without spin–orbit coupling. The plasma frequency is Drude's, unscreened. All electrons are taken to have one mean free path λ, which isn't calculated. Correlations that make electrons heavier are left out."], "structure": {"cell": {"a": 6.789}, "sites": [["Y", "4a", 0, 0, 0], ["Mg", "4b", 0.5, 0.5, 0.5], ["Zn", "8c", 0.25, 0.25, 0.25]], "relaxed_in": "r²SCAN", "starting_structure": "a calculated one from the Materials Project"}, "values": {"plasma_frequency_eV": 5.67, "rms_fermi_velocity_1e5_m_per_s": 8.81, "resistivity_times_mean_free_path_1e-16_ohm_m2": 13.6}, "ground_state": {"method": "r²SCAN", "program": "dft", "energy_above_hull_meV_per_atom": 0, "magnetic_order": "none"}, "notes_on_the_results": {"notes": ["On their own k-mesh, these sums have 0.31 states per eV and atom at the Fermi level."]}, "run_times": {"this_property": ["r²SCAN single point with band energies, 5 runs (4 atoms, 8×8×8 k-mesh): from 7 s (bands at 45 k-points) to 14 s (bands at 320 k-points) on 4 vCPUs (AMD EPYC), summing to 49 s.", "BoltzTraP2, band interpolation and Boltzmann transport, 3 runs (4 atoms, 2 bands): from 6 s (104 irreducible k-points) to 8 s (220 irreducible k-points) on 4 vCPUs (AMD EPYC), summing to 21 s.", "Together these used 4.7 vCPU-minutes."]}}